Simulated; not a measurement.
{"formula": "CsNpF6", "space_group": "R-3", "property": "band gap", "method": {"name": "HSE06, without phonons or spin–orbit coupling", "program": "dft", "known_error": "We have no test on such magnets, and in our tests on four magnetic dioxides of actinides HSE06 missed the measured gap by 0.3 eV on average."}, "notes": ["Spin–orbit coupling, which is left out, splits a partly filled f shell, and may change this gap markedly.", "Coordinates of k are in the reciprocal axes of the conventional cell.", "The remaining notes are on the crystal's structure and ground state.", "A partly filled 5f shell has several states in r²SCAN, and a calculation can end in one that is up to 0.1 eV per atom above the lowest, with another gap and another ranking of the magnetic orders.", "The ground state's moments on neptunium are the spins alone, without the orbital moments that spin–orbit coupling brings. The real moments on neptunium, and their order, may be quite different, or they may vanish.", "r²SCAN puts the filled 5f levels of neptunium too high and the empty ones too low, so the real gap may be much wider than r²SCAN's, as it was by 1.5 to 2 eV in our tests of three dioxides.", "r²SCAN can choose the wrong magnetic order, or give one to a crystal that really has none."], "caution": "The crystal's structure or ground state is in some doubt; see the notes after the results.", "structure": {"cell": {"a": 8.015, "c": 8.286}, "sites": [["Cs", "3a", 0, 0, 0], ["Np", "3b", 0, 0, 0.5], ["F", "18f", 0.0465, 0.2269, 0.6486]], "relaxed_in": "r²SCAN", "starting_structure": "a calculated one, made by putting other elements into a structure from the Materials Project or the Crystallography Open Database and relaxing it with the learned potential PET-OMat"}, "values": {"band_gap_eV": 3.5, "gap_type": "direct", "valence_top_at": "zone-boundary point k = (0.5, 0, 0.5)", "conduction_bottom_at": "zone-boundary point k = (0.5, 0, 0.5)", "least_direct_gap_eV": 3.5, "band_gap_with_spin_orbit_eV": null}, "ground_state": {"method": "r²SCAN", "program": "dft", "energy_above_hull_meV_per_atom": 0, "band_gap_eV": 1.3, "band_gap_with_spin_orbit_eV": 1.15, "magnetic_order": "ferromagnetic", "kind_of_order_is_decided_in_this_method": false}, "notes_on_the_results": {"notes": ["Both edges belong to the majority spin.", "The valence bands are as high at the zone-boundary point k = (0.5, 0.5, 0), to within 0.01 eV.", "HSE06 with spin–orbit coupling isn't set up here for magnets. The change that the coupling makes in r²SCAN would leave a gap of 3.35 eV, but what it does to this partly filled shell there needn't hold in HSE06.", "The remaining notes are on the crystal's structure and ground state.", "The magnetic order is undecided, since the lowest states are too close to rank with confidence.", "A distortion to a lower symmetry strains the crystal by up to 2.8% and shifts atoms by up to 0.04 Å, which is averaged out in the structure that is given."]}, "run_times": {"this_property": ["HSE06 single point with band energies, 2 runs (8 atoms, 48 k-points, bands at 4 k-points, spin-polarised): 6.3 to 7.1 min each on 16 vCPUs (AMD EPYC).", "PBEsol+U single point, 2 runs (8 atoms, 16 k-points, spin-polarised): 6 to 13 s each on 4 vCPUs (AMD EPYC).", "PBEsol+U search for the lowest filling of the orbitals (8 atoms, 16 k-points, spin-polarised, light settings): 22 s on 4 vCPUs (AMD EPYC).", "Together these used 3.6 vCPU-hours."]}}